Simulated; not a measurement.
{"formula": "ThRhGa", "space_group": "P-62m", "property": "Bader charges", "method": {"name": "r²SCAN, with Bader's analysis of the density", "program": "our DFT code", "known_error": "In our tests on over 100 crystals, our DFT code's and VASP's mean charges of an element differed by 0.01 e in the median, and by about 0.3 e at most, in perchlorates, where our DFT code's match a calculation with all the electrons."}, "notes": ["Sites are numbered by element in the order of the structure's list, and are given only where an element's atoms differ by 0.05 e or more.", "A Bader charge is not an oxidation state: in a salt it's usually smaller, and in an alloy it also counts how the atoms share the space.", "Our own script averages the atoms' charges, and gives any maximum of the density on a bond between two like atoms of a non-metal or metalloid to those atoms.", "Electrons between the atoms, as in an electride, count as an atom's unless the density has a maximum there.", "The values leave out spin–orbit coupling."], "structure": {"cell": {"a": 7.183, "c": 4.092}, "sites": [["Th", "3f", 0.4154, 0, 0], ["Rh", "1a", 0, 0, 0], ["Rh", "2d", "1/3", "2/3", 0.5], ["Ga", "3g", 0.7664, 0, 0.5]], "relaxed_in": "r²SCAN", "starting_structure": "a calculated one from the Materials Project"}, "values": {"mean_charges_e": {"Th": 1.6, "Rh": -1.42, "Ga": -0.18}, "charges_of_unlike_sites_e": {"Rh1": -1.27, "Rh2": -1.49}, "mean_basin_volumes_Å3": {"Th": 21.9, "Rh": 21.8, "Ga": 17.2}}, "ground_state": {"method": "r²SCAN", "program": "our DFT code", "energy_above_hull_meV_per_atom": 0, "magnetic_order": "none"}, "run_times": {"this_property": ["Our DFT code, r²SCAN single point with Bader charges (9 atoms, 588 k-points): 40 s on 4 vCPUs (AMD EPYC)."]}}